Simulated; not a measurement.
{"formula": "Ba2Mg6RhZn", "space_group": "R-3m", "property": "plasma frequency and Fermi velocity", "method": {"name": "r²SCAN", "program": "The DFT code and BoltzTraP2 26.3.1", "known_error": "In our tests on 28 metals, its plasma frequencies missed the measured ones by 13% in the median and were mostly too high, most of all in the magnets Fe and FeSn, at 1.7 and 2.6 times the measured."}, "notes": ["BoltzTraP2 interpolated the bands from 580 irreducible k-points. The sums over the Fermi surface are at 300 K, without spin–orbit coupling. The plasma frequency is Drude's, unscreened. All electrons are taken to have one mean free path λ, which isn't calculated. Correlations that make electrons heavier are left out."], "values": {"plasma_frequency_eV": 2.65, "rms_fermi_velocity_1e5_m_per_s": 3.71, "resistivity_times_mean_free_path_1e-16_ohm_m2": 27.7, "lowest_plasma_frequency_eV": 2.51, "highest_plasma_frequency_eV": 2.9, "resistivity_times_mean_free_path_along_best_axis_1e-16_ohm_m2": 23.9, "resistivity_times_mean_free_path_along_worst_axis_1e-16_ohm_m2": 30.2}, "structure": {"cell": {"a": 7.152, "c": 18.871}, "sites": [["Ba", "6c", 0, 0, 0.2143], ["Mg", "18h", 0.149, 0.851, 0.6079], ["Rh", "3a", 0, 0, 0], ["Zn", "3b", 0, 0, 0.5]], "relaxed_in": "r²SCAN", "starting_structure": "a calculated one from the Alexandria database"}, "ground_state": {"method": "r²SCAN", "program": "dft", "energy_above_hull_meV_per_atom": 44, "magnetic_order": "none"}, "notes_on_the_results": {"notes": ["The plasma frequency is 2.51 eV in the ab plane and 2.90 along c, with a root mean square of 2.65. On their own k-mesh, these sums have 0.54 states per eV and atom at the Fermi level.", "The resistivity times λ is 30.2 × 10⁻¹⁶ Ω m² in the ab plane and 23.9 along c, with a harmonic mean of 27.7.", "The remaining notes are on the crystal's structure and ground state.", "The crystal's relaxation began in space group Fm-3m with 10 atoms in the primitive cell, and didn't keep that symmetry."]}, "run_times": {"this_property": ["r²SCAN single point with band energies, 7 runs (10 atoms, 196 k-points): from 20 s (bands at 40 k-points) to 4.7 min (bands at 320 k-points) on 4 vCPUs (Intel Xeon), summing to 16 min.", "BoltzTraP2, band interpolation and Boltzmann transport, 4 runs (10 atoms, 5 bands): from 5 s (40 irreducible k-points) to 5 s (580 irreducible k-points) on 4 vCPUs (AMD EPYC), summing to 20 s.", "Together these used 67 vCPU-minutes."]}}